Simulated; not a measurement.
{"formula": "La2ScTiS6", "space_group": "P2_1/c", "property": "electric field gradients and quadrupole couplings", "method": {"name": "r²SCAN", "program": "dft", "known_error": "In our tests on 74 crystals, none a known magnet or with a U, 83 quadrupole couplings lay typically 10% from the measured ones, but small ones can be far off, and in four salts with nearly degenerate d orbitals Fe's Mössbauer splittings were mostly 1.6 to 3 times too large."}, "notes": ["The gradients are for atoms at rest. Vzz is the tensor's principal value of largest size. A coupling is the size of eQVzz/h, for the isotope's tabulated quadrupole moment Q (Stone, IAEA, INDC(NDS)-0833, 2021). A site's number counts its element's sites in the structure's order.", "The gradients are those of the magnetic state, whose order, uneven filling of the orbitals or slight distortion can give a site a gradient or an asymmetry that the structure's symmetry forbids. Where it makes a site's atoms differ, the largest is given. An NQR line leaves out the hyperfine field of that order, which would split it.", "The remaining notes are on the crystal's structure and ground state.", "r²SCAN can choose the wrong magnetic order, or give one to a crystal that really has none."], "caution": "The crystal's structure or ground state is in some doubt; see the notes after the results.", "values": {"sites": {"La": {"Vzz_1e21_V_per_m2": -7.67, "asymmetry": 0.22, "isotope": "139La", "quadrupole_coupling_size_MHz": 38.2, "highest_NQR_line_MHz": 8.15}, "Sc": {"Vzz_1e21_V_per_m2": 1.33, "asymmetry": 0.35, "Vzz_axis": "at 87° to its shortest bond (to S)", "isotope": "45Sc", "quadrupole_coupling_size_MHz": 7.1, "highest_NQR_line_MHz": 1.5}, "Ti": {"Vzz_1e21_V_per_m2": 5.35, "asymmetry": 0.64, "isotope": "49Ti", "quadrupole_coupling_size_MHz": 32.0, "highest_NQR_line_MHz": 6.55}, "S1": {"Vzz_1e21_V_per_m2": -1.86, "asymmetry": 0.62, "isotope": "33S", "quadrupole_coupling_size_MHz": 3.12, "highest_NQR_line_MHz": 1.65}, "S2": {"Vzz_1e21_V_per_m2": -3.14, "asymmetry": 0.24, "isotope": "33S", "quadrupole_coupling_size_MHz": 5.28, "highest_NQR_line_MHz": 2.66}, "S3": {"Vzz_1e21_V_per_m2": -2.92, "asymmetry": 0.72, "isotope": "33S", "quadrupole_coupling_size_MHz": 4.9, "highest_NQR_line_MHz": 2.65}}}, "structure": {"cell": {"a": 6.5, "b": 7.187, "c": 11.424, "beta": 123.85}, "sites": [["La", "4e", 0.2871, 0.0949, 0.7505], ["Sc", "2a", 0, 0, 0], ["Ti", "2d", 0.5, 0, 0.5], ["S", "4e", 0.1439, 0.0267, 0.2559], ["S", "4e", 0.2388, 0.6881, 0.0541], ["S", "4e", 0.3749, 0.1925, 0.0544]], "relaxed_in": "r²SCAN", "starting_structure": "a calculated one from the Alexandria database"}, "ground_state": {"method": "r²SCAN", "program": "dft", "energy_above_hull_meV_per_atom": 12, "magnetic_order": "antiferromagnetic", "kind_of_order_is_decided_in_this_method": false}, "notes_on_the_results": {"notes": ["The remaining notes are on the crystal's structure and ground state.", "The magnetic order is undecided, since the lowest states are too close to rank with confidence.", "The gap depends on the order: in r²SCAN and on the same k-points, another state, with a net moment of 1.0 μB per formula unit, has a gap that is 0.23 eV narrower.", "Without a U, the gap in r²SCAN of a compound with moments on an open d shell can be several times too narrow."]}, "run_times": {"this_property": ["r²SCAN single point with electric field gradients (40 atoms, 48 k-points, spin-polarised): 1.9 min on 16 vCPUs (AMD EPYC)."]}}